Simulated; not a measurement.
{"step": "Ru(cyclo[C(CH2CH2)CHCHCHCHCH])(CH2CHCHCH2)* → Ru(CH2CHCHCH2)* + cyclo[C(CH2CH2)CHCHCHCHCH]*", "face": "Ru(10-15)", "about": "Part of a network of reactions for the thermal atomic layer deposition of Ru on itself. The slab was cut from the crystal at rev-vdW-DF2's lattice (a = 2.711, c = 4.276 Å), and is 7.2 Å thick, with its lowest 50% of atoms held. It has narrow (0001) terraces, between steps of both close-packed sorts. In rev-vdW-DF2's tests of this slab with Cl, CO and an adatom, a finer k-mesh than the energies' moved an energy of adsorption by up to 0.01 eV (0.6%), a wider cell (where the site was the same) by 0.01 eV (0.6%), and more held layers by 0.13 eV (7.0%), where the percentages are of those energies' mean size.", "method": "Plane-wave PAW DFT in our DFT code. rev-vdW-DF2 made the structures and vibrations, from starts that learned potentials proposed, and r²SCAN+rVV10, optB88-vdW and RPBE are single points on those structures. optB88-vdW is close kin to rev-vdW-DF2, so their agreement shows little, and RPBE has no dispersion, so it binds large fragments too weakly. A star marks what is adsorbed. Each fragment is alone in its cell on a clean face, where a film that grows is crowded and rough. Energies are electronic, with no zero-point energy unless they say so. The slab is Ru100, with its lowest 50 atoms held, in a cell of 1.69 nm² by 25 Å, with a dipole correction. Its k-mesh is 2×2 shifted for structures and 2×2 shifted for energies, which are extrapolated from a Gaussian smearing of 0.2 eV. Each energy had a search for lower electronic states. rev-vdW-DF2's also tested for a magnet, and the other methods have spin only where it found one. Wavenumbers are with the slab held still, so by the reduced mass the stretch of a bond to one of its atoms is too low, by up to about half where that atom is much the lighter. Reactants and products are each at their lowest found, and apart, from runs that aren't among those timed here. Atoms count as bonded within 1.22 times the sum of their covalent radii plus 0.1 Å, and hollows of different stacking aren't told apart.", "search": "The learned potential PET-MAD began 32 scans, and refined the lowest, which it also tried at 24 other places. Another learned potential climbed from 32 copies of the lowest tops. DFT tried 3 of the lowest paths, and a lower one may exist. Moves between sites and conformers are taken to be faster than the step. One calculator jumped between all these structures, which is the likely cause of any warning on its trajectory's energy.", "known_errors": ["Against 15 barriers of small molecules on Ru, Rh, Ir and NiAl, derived from measurements (three are those of functionals that match molecular beams, one of them RPBE), the mean absolute error was 0.41 eV (46% of the mean size) in rev-vdW-DF2, 0.50 (55%) in r²SCAN+rVV10, 0.35 (39%) in optB88-vdW and 0.16 (18%) in RPBE. On average rev-vdW-DF2 put the 7 from the gas 0.56 eV (77%) too low, the 5 splittings on the surface 0.29 eV (31%) too low and the 3 recombinations 0.28 eV (22%) too high. In rev-vdW-DF2, 29 differences between them of over 0.2 eV (0.87 on average) were 58% off, and 86% had the right sign. So rev-vdW-DF2 missed our pass mark (0.2 eV and 25%, with differences under 50% off and 85% right in sign). RPBE met it. Trends between faces are barely tested. No measured case had a halogen, a precursor or a large ligand, or was on Mo or a silicide.", "In all 26 whole reactions that were checked against tabulated enthalpies (of metal halides, carbonyls and RuO₄), all four methods put the way from the gaseous precursor to the film too far uphill, by a mean 1.6 to 1.9 eV a molecule (47% to 57% of the mean size). Their spread doesn't show this error, and how it's shared among the steps is unknown.", "A random 162 steps were searched again on PET-MAD alone, about three times as hard and from another seed. In rev-vdW-DF2 its top was over 0.1 eV lower (about 14% of a typical barrier) in 24, and that much higher in 11. Only 10 of the lower ones were converged saddles that lead to the products, and those were at most 0.5 eV lower.", "As a test of the program alone, VASP made r²SCAN+rVV10 single points on the same structures for 1099 steps of smaller fragments without spin. Its barriers differed from our DFT code's by a mean 0.004 eV (0.6% of their mean size), and by at most 0.03."], "outcome": "The top is a saddle that was converged on DFT's forces, with a negative curvature along its mode. DFT relaxations from its two sides gave the structures before and after it. Those could stop at 0.05 eV/Å, so either may be a shelf and no true minimum.", "top_above_the_reactants_eV": {"rev-vdW-DF2": 0.23, "r²SCAN+rVV10": 0.26, "optB88-vdW": 0.32, "RPBE": 0.4, "range": "0.17 eV, 56% of their mean size (0.09 eV without RPBE)"}, "reaction_energy_eV": {"rev-vdW-DF2": -0.57, "r²SCAN+rVV10": -0.6, "optB88-vdW": -0.58, "RPBE": -0.81, "range": "0.24 eV, 38% of their mean size (0.03 eV without RPBE)", "signs": "agree"}, "rates": {"about": "By transition-state theory, at kT/h over the highest in free energy of the top and the two sides, with no tunnelling, diffusion or count of equivalent paths. Where two fragments meet, a constant is per site, and is to be multiplied by both coverages. The adsorbate's atoms vibrate harmonically on a rigid slab, with imaginary modes and those under 50 cm⁻¹ raised to that, which understates the entropy of what is loosely bound.", "°C": [200, 300, 400], "forward": {"rev-vdW-DF2_zero_point_change_to_the_top_eV": -0.06, "rev-vdW-DF2_prefactor_over_the_top_at_300_°C_per_s": "4.1e+12", "log10_rate_constant_per_s": {"rev-vdW-DF2": [10.7, 11.1, 11.3], "r²SCAN+rVV10": [10.5, 10.9, 11.2], "optB88-vdW": [9.8, 10.3, 10.7], "RPBE": [9.0, 9.6, 10.1], "range": [1.7, 1.5, 1.2], "range_without_RPBE": [0.9, 0.8, 0.6]}}, "backward": {"rev-vdW-DF2_zero_point_change_to_the_top_eV": -0.13, "rev-vdW-DF2_prefactor_over_the_top_at_300_°C_per_s": "3.6e+12", "log10_rate_constant_per_s": {"rev-vdW-DF2": [5.3, 6.6, 7.5], "r²SCAN+rVV10": [4.7, 6.1, 7.1], "optB88-vdW": [4.2, 5.7, 6.8], "RPBE": [1.0, 3.0, 4.5], "range": [4.3, 3.6, 3.0], "range_without_RPBE": [1.1, 0.9, 0.7]}}}, "in_rev-vdW-DF2": {"apart": {"Ru(cyclo[C(CH2CH2)CHCHCHCHCH])(CH2CHCHCH2)*": "Ru to 5 Ru; C to 1 Ru (×6); C to 2 Ru; H to 1 Ru", "Ru(CH2CHCHCH2)*": "Ru to 5 Ru; C to 2 Ru (×2); C to 1 Ru (×2)", "cyclo[C(CH2CH2)CHCHCHCHCH]*": "C to 1 Ru (×7)"}, "along_the_path": {"before": {"eV_against_the_top_on_the_structures_mesh": -0.15, "parting_Ru1–C2_Å": 2.5, "bonded": "Ru to 5 Ru; C to 1 Ru (×11); H to 1 Ru"}, "top": {"eV_against_the_top_on_the_structures_mesh": 0.0, "parting_Ru1–C2_Å": 3.12, "bonded": "Ru to 5 Ru; C to 2 Ru; C to 1 Ru (×9)"}, "after": {"eV_against_the_top_on_the_structures_mesh": -0.11, "parting_Ru1–C2_Å": 3.49, "bonded": "Ru to 5 Ru; C to 3 Ru; H to 1 Ru; C to 1 Ru (×7); C to 2 Ru"}}, "at_the_top": {"bonds_to_the_slab_Å": {"Ru1–Ru(s)": [2.5, 2.56, 2.58, 2.61, 2.69], "C2–Ru(s)": [2.21, 2.48], "C5–Ru(s)": [2.47], "C9–Ru(s)": [2.18], "C11–Ru(s)": [2.36], "C13–Ru(s)": [2.24], "C15–Ru(s)": [2.36], "C17–Ru(s)": [2.14], "C19–Ru(s)": [2.15], "C22–Ru(s)": [2.4], "C24–Ru(s)": [2.19]}, "own_bonds_Å": {"C2–C5": 1.56, "C5–C8": 1.52, "C8–C9": 1.44, "C9–C11": 1.46, "C11–C13": 1.42, "C13–C15": 1.46, "C8–C17": 1.44, "C15–C17": 1.45, "C19–C22": 1.43, "C22–C24": 1.44, "Ru1–C26": 2.12, "C24–C26": 1.48}, "bader_charge_e": -1.04, "bader_charges_e": {"Ru1": 0.13, "C2": -0.28, "C5": -0.01, "C8": -0.08, "C9": -0.12, "C11": -0.1, "C13": -0.1, "C15": -0.15, "C17": -0.13, "C19": -0.16, "C22": -0.11, "C24": -0.12, "C26": -0.19}, "work_function_eV": {"clean": 4.87, "with_it": 4.03}, "d_band_centre_of_the_bonded_atoms_when_clean_eV": -1.44, "largest_move_of_a_slab_atom_Å": 0.15, "wavenumbers_cm-1": "135i 63 70 85 100 108 123 140 161 196 222 269 277 288 298 309 345 360 385 434 456 458 461 467 481 551 565 573 616 657 707 747 751 759 770 791 822 855 865 868 883 885 918 946 954 960 993 1027 1056 1078 1080 1113 1124 1160 1162 1192 1225 1265 1276 1288 1316 1342 1366 1368 1389 1394 1411 1418 1443 2548 2707 2748 2850 2858 2971 2985 2986 2991 3001 3016 3016 3043 3069 3070", "structure_Å": "Ru1 0.00 0.00 0.60; C2 -2.71 -1.28 1.48; H3 -2.66 -2.31 1.93; H4 -1.70 -0.86 1.78; C5 -3.80 -0.47 2.24; H6 -3.51 -0.42 3.31; H7 -4.76 -1.06 2.27; C8 -4.12 0.94 1.77; C9 -3.08 1.85 1.35; H10 -2.03 1.58 1.56; C11 -3.38 3.27 1.26; H12 -2.53 3.96 1.27; C13 -4.68 3.78 1.55; H14 -4.78 4.83 1.84; C15 -5.75 2.85 1.88; H16 -6.63 3.25 2.42; C17 -5.43 1.46 2.09; H18 -6.11 0.83 2.67; C19 3.99 -2.50 2.04; H20 4.85 -1.92 2.38; H21 3.97 -3.53 2.41; C22 2.73 -1.84 1.91; H23 1.84 -2.48 1.88; C24 2.48 -0.43 2.08; H25 3.32 0.19 2.41; C26 1.11 0.03 2.41; H27 0.51 -0.72 2.96; H28 1.07 1.00 2.91; Ru(s) -0.81 1.20 -1.51; Ru(s) 0.53 -1.26 -1.50; Ru(s) -2.11 -1.10 -0.64; Ru(s) 1.15 2.22 -0.14; Ru(s) 2.48 -0.19 -0.10; Ru(s) -4.66 -0.98 -0.02; Ru(s) -3.40 1.30 -0.74; Ru(s) -4.66 3.68 -0.69; Ru(s) -6.01 1.42 0.03; Ru(s) 3.84 -2.52 -0.10"}}, "notes": ["Whatever has over nine atoms other than H is in a wider cell than the rest. Each energy is taken against its own cell's clean slab."], "run_times": ["a search for a fragment's poses with the learned potential PET-MAD (128 atoms): 1,834 s on 16 vCPUs (AMD EPYC).", "a search for a step's saddles with the learned potential PET-MAD (128 atoms): 2,056 s on 16 vCPUs (AMD EPYC).", "rev-vdW-DF2 search for a saddle and its ends in our DFT code, with the learned potential PET-MAD choosing the steps, 2 runs (128 atoms): 1,218 to 1,747 s each on 16 vCPUs (AMD EPYC, Intel Xeon).", "rev-vdW-DF2 relaxation of a slab in our DFT code (100 atoms): 60 s on 16 vCPUs (AMD EPYC).", "rev-vdW-DF2 single point on a slab in our DFT code, with a search for lower electronic states, 3 runs (100 to 128 atoms): 44 to 722 s each on 16 vCPUs (AMD EPYC).", "r²SCAN+rVV10 single point on a slab in our DFT code, with a search for lower electronic states, 2 runs (100 to 128 atoms): 226 to 333 s each on 16 vCPUs (AMD EPYC).", "optB88-vdW single point on a slab in our DFT code, with a search for lower electronic states, 2 runs (100 to 128 atoms): 54 to 92 s each on 16 vCPUs (AMD EPYC).", "RPBE single point on a slab in our DFT code, with a search for lower electronic states, 2 runs (100 to 128 atoms): 59 to 126 s each on 16 vCPUs (Intel Xeon).", "searches for saddles and their ends with a learned potential, and not DFT (128 atoms): 43 s on one shared H100.", "rev-vdW-DF2 force constants of an adsorbate by finite differences in our DFT code, 5 runs (128 atoms): 1,160 to 4,974 s each on 16 vCPUs (AMD EPYC, Intel Xeon)."]}